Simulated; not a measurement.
{"formula": "Co3Sb(PO4)4", "space_group": "Pm", "property": "Bader charges", "method": {"name": "r²SCAN+U (U = 2.3 eV on Co), with Bader's analysis of the density", "program": "our DFT code", "known_error": "In our tests on over 100 crystals, our DFT code's and VASP's mean charges of an element differed by 0.01 e in the median, and by about 0.3 e at most, in perchlorates, where our DFT code's match a calculation with all the electrons."}, "notes": ["Sites are numbered by element in the order of the structure's list, and are given only where an element's atoms differ by 0.05 e or more.", "A Bader charge is not an oxidation state: in a salt it's usually smaller, and in an alloy it also counts how the atoms share the space.", "Our own script averages the atoms' charges, and gives any maximum of the density on a bond between two like atoms of a non-metal or metalloid to those atoms.", "The values leave out spin–orbit coupling.", "The remaining notes are on the crystal's structure and ground state.", "In our tests on oxides, the gap in r²SCAN with a U missed measured ones by 0.5 eV on average, and was about as often too wide as too narrow.", "r²SCAN+U can choose the wrong magnetic order, or give one to a crystal that really has none."], "structure": {"cell": {"a": 4.833, "b": 5.827, "c": 9.785, "beta": 89.81}, "sites": [["Co", "1a", 0, 0, 0], ["Co", "1a", 0.363, 0, 0.4857], ["Co", "1b", 0.5182, 0.5, 0.03], ["Sb", "1b", 0.8784, 0.5, 0.5523], ["P", "1a", 0.5626, 0, 0.171], ["P", "1a", 0.8409, 0, 0.6874], ["P", "1b", 0.0597, 0.5, 0.8595], ["P", "1b", 0.3063, 0.5, 0.3576], ["O", "1a", 0.1424, 0, 0.655], ["O", "1a", 0.2509, 0, 0.1418], ["O", "1a", 0.5991, 0, 0.325], ["O", "1a", 0.7644, 0, 0.835], ["O", "1b", 0.1434, 0.5, 0.699], ["O", "1b", 0.2812, 0.5, 0.2085], ["O", "1b", 0.6141, 0.5, 0.4016], ["O", "1b", 0.7493, 0.5, 0.8599], ["O", "2c", 0.1449, 0.3005, 0.4353], ["O", "2c", 0.1982, 0.2901, 0.9246], ["O", "2c", 0.7111, 0.2053, 0.1008], ["O", "2c", 0.6901, 0.2091, 0.6089]], "relaxed_in": "r²SCAN+U (U = 2.3 eV on Co)", "starting_structure": "a calculated one from the Materials Project"}, "values": {"mean_charges_e": {"Co": 1.62, "Sb": 3.14, "P": 3.86, "O": -1.46}, "charges_of_unlike_sites_e": {"Co1": 1.84, "Co2": 1.5, "Co3": 1.52, "O1": -1.52, "O2": -1.41, "O3": -1.5, "O4": -1.47, "O5": -1.39, "O6": -1.5, "O7": -1.46, "O8": -1.53, "O9": -1.45, "O10": -1.48, "O11": -1.46, "O12": -1.43}, "mean_basin_volumes_Å3": {"Co": 9.1, "Sb": 9.3, "P": 2.8, "O": 14.2}}, "ground_state": {"method": "r²SCAN+U", "program": "our DFT code", "energy_above_hull_meV_per_atom": 78, "magnetic_order": "antiferromagnetic", "kind_of_order_is_decided_in_this_method": false}, "run_times": {"this_property": ["Our DFT code, r²SCAN+U single point with Bader charges (48 atoms, 64 k-points, spin-polarised): 4.9 min on 16 vCPUs (AMD EPYC)."]}}